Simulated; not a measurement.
{"formula": "Na2Au2PuSe4", "space_group": "C2/m", "property": "relaxed structure and formation energy", "method": {"name": "r²SCAN", "program": "dft", "known_error": "On compounds of Pa to Cm in our tests, with or without rVV10, it missed over 50 measured formation enthalpies by 0.07 to 0.08 eV per atom and 147 volumes by 2.2% on average."}, "notes": ["A learned potential took the relaxation's first steps, and DFT finished it. No distortion of lower symmetry was looked for, except any that an order of spins or orbitals brings, so the crystal may be unstable against one.", "The values with spin–orbit coupling rest on a further run, with no atom moved and the spins started along c. All the others leave it out. With Pa to Cm we haven't tested the coupling's effect on the formation energy against measurement, and it can differ much between functionals and between programs.", "The hull is built from a list of measured and predicted phases of these elements, in the same method. Most of those were relaxed by a learned potential and then loosely by DFT, which in a few left the potential's cell as it was.", "In our tests the cohesive energies of 22 transition metals missed by 0.4 eV per atom on average, and a compound carries its elements' errors in proportion.", "In our tests the cohesive energies of Th to Cm missed by up to 1 eV per atom.", "The density takes Pu's mass number as 244.", "The states at the Fermi level are averaged over about 0.1 eV.", "A label such as Se1 counts that element's sites, in the structure's order.", "Our list of phases has no other structure of this formula, so none was compared.", "A partly filled 5f shell has several states in r²SCAN, and a calculation can end in one that is up to 0.1 eV per atom above the lowest, with another gap and another ranking of the magnetic orders.", "The moments on plutonium are the spins alone, without the orbital moment, which opposes the spin and is usually as large or larger. The real moments on plutonium, and their order, may be quite different, or they may vanish. With five 5f electrons plutonium's real moment is about 1 μB at most, and with six it is zero, so a larger spin here doesn't mean a larger real moment.", "Plutonium has no stable isotope, so this crystal is radioactive.", "r²SCAN puts the filled 5f levels of plutonium too high and the empty ones too low, which can close a gap.", "r²SCAN can give a metal moments that are too large, or that the real one lacks, and can choose the wrong order."], "caution": "Some of these results are doubtful; see the notes after them.", "values": {"formation_energy_eV_per_atom": -0.998, "energy_above_hull_meV_per_atom": 75, "cohesive_energy_eV_per_atom": 3.48, "band_gap_eV": 0.0, "states_at_fermi_level_per_eV_per_atom": 0.37, "unenhanced_sommerfeld_coefficient_mJ_per_K2_per_mol_of_atoms": 0.88, "density_g_per_cm3": 7.71, "volume_Å3_per_atom": 23.92, "magnetic_order": "antiferromagnetic", "kind_of_order_is_decided_in_this_method": false, "net_moment_μB_per_formula_unit": 0.0, "formation_energy_with_spin_orbit_eV_per_atom": -0.997, "band_gap_with_spin_orbit_eV": 0.0, "states_at_fermi_level_with_spin_orbit_per_eV_per_atom": 0.38, "dimensions_of_bonding": 3, "is_polar": false, "nearest_neighbours_Å": {"Au–Se": 2.53, "Pu–Se": 2.88, "Na–Au": 3.05}, "neighbours": {"Na": "1 Au at 3.05 Å, 7 Se (1 at 3.11, 4 at 3.18 and 2 at 3.22 Å) and 1 Na at 3.28 Å", "Au": "4 Se (2 at 2.53, 1 at 2.86 and 1 at 3.21 Å), 2 Au at 2.77 Å and 1 Na at 3.05 Å [AuSe₄, with angles of 85, 105, 107 and 124°]", "Pu": "6 Se (4 at 2.88 and 2 at 2.95 Å) [PuSe₆ octahedron, angles 85 to 95°]", "Se1": "3 Au (2 at 2.53 and 1 at 3.21 Å, the nearest two 107° apart), 1 Pu at 2.95 Å and 3 Na (1 at 3.11 and 2 at 3.18 Å)", "Se2": "1 Au at 2.86 Å, 2 Pu at 2.88 Å and 4 Na (2 at 3.18 and 2 at 3.22 Å)"}, "shortest_distances_of_other_pairs_Å": {"Au–Pu": 3.58, "Na–Pu": 3.97}, "lowest_mixture_of_other_formulas": [{"formula": "NaPuSe2", "space_group": "R-3m", "share_of_atoms": 0.444, "formation_energy_eV_per_atom": -1.799, "structure_is_by_analogy": true}, {"formula": "NaAuSe", "space_group": "Pnma", "share_of_atoms": 0.333, "formation_energy_eV_per_atom": -0.735, "structure_is_from": "OQMD"}, {"formula": "AuSe", "space_group": "C2/m", "share_of_atoms": 0.222, "formation_energy_eV_per_atom": -0.132, "structure_is_from": "the Materials Project"}], "energy_above_that_mixture_meV_per_atom": 75}, "structure": {"cell": {"a": 14.989, "b": 4.059, "c": 7.696, "beta": 113.13}, "sites": [["Na", "4i", 0.118, 0, 0.5615], ["Au", "4i", 0.2933, 0, 0.9379], ["Pu", "2a", 0, 0, 0], ["Se", "4i", 0.2064, 0, 0.2577], ["Se", "4i", 0.4786, 0, 0.2461]], "relaxed_in": "r²SCAN", "before_relaxation": {"source": "a calculated one from the Alexandria database", "space_group": "C2/m", "cell": {"a": 14.963, "b": 4.125, "c": 7.62, "beta": 113.16}, "sites": [["Na", "4i", 0.1264, 0, 0.5791], ["Au", "4i", 0.3127, 0, 0.9709], ["Pu", "2a", 0, 0, 0], ["Se", "4i", 0.2055, 0, 0.2505], ["Se", "4i", 0.4879, 0, 0.2535]]}}, "notes_on_the_results": {"notes": ["Through its 7 Se, Na shares faces with 3 Na and 1 Pu, edges with 4 Na, 3 Au and 1 Pu, and corners with 7 Au and 6 Pu. Through its 4 Se, Au shares edges with 3 Na, 2 Au and 2 Pu, and corners with 7 Na, 2 Au (Au–Se–Au 107°) and 1 Pu. Through its 6 Se, Pu shares faces with 2 Na, edges with 2 Na, 4 Au and 2 Pu, and corners with 12 Na and 2 Au.", "The formation energy is relative to bcc Na, fcc Au, distorted δ-Pu (not its usual form, antiferromagnetic in r²SCAN, unlike the real metal) and trigonal Se.", "The magnetic order is undecided, since the lowest states are too close to rank with confidence."]}, "run_times": {"relaxation_and_ground_state": ["The learned potential PET-OMat, first guess at the structure, which DFT may not use (9 atoms): 13 s on 4 vCPUs (AMD EPYC).", "r²SCAN single point (9 atoms, 48 k-points, spin-polarised): 1.9 min on 4 vCPUs (AMD EPYC).", "r²SCAN single point, 14 runs (spin-polarised): from 15 s (9 atoms, 200 k-points, light settings) to 77 s (36 atoms, 60 k-points, light settings) on 16 vCPUs (AMD EPYC), summing to 7.4 min.", "r²SCAN relaxation (9 atoms, 200 k-points, spin-polarised, 13 steps): 2.5 min on 16 vCPUs (AMD EPYC).", "r²SCAN single point with band energies (18 atoms, 216 k-points, bands at 167 k-points, spin-polarised): 94 s on 16 vCPUs (AMD EPYC).", "r²SCAN single point with density of states (18 atoms, 48 k-points, 384-point k-mesh for the density of states, spin-polarised): 34 s on 16 vCPUs (AMD EPYC).", "r²SCAN+SOC single point with density of states (18 atoms, 48 k-points, 384-point k-mesh for the density of states): 12 min on 16 vCPUs (AMD EPYC).", "Together these used 6.6 vCPU-hours."]}}